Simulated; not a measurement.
{"formula": "Ag4SbTe", "space_group": "P4/mmm", "property": "Mössbauer parameters", "of": {"nucleus": "121Sb"}, "method": {"name": "r²SCAN", "program": "dft", "known_error": "In our tests its isomer shifts missed 16 measured ones by 0.5 mm/s on average, and its quadrupole couplings missed 83 measured ones of various elements, three of them Sb's, by 10% in the median."}, "notes": ["The parameters are for atoms at rest. Velocities are for the γ ray of 37.13 keV. The coupling is eQVzz, for the ground level's tabulated quadrupole moment Q of −543 mb (Stone, IAEA, INDC(NDS)-0833, 2021).", "The isomer shift is against InSb, from the density at the nucleus by a straight line that is fitted to the measured shifts of 16 sites. In our tests that line put InSb itself at +0.47 mm/s, and not at zero. How well it ranks similar crystals hasn't been tested.", "Spin–orbit coupling is left out, which can move the gradients at and beside Sb and Te. In our tests it moved some heavy elements' by next to nothing, and Bi's in Bi₂Se₃ by over half."], "caution": "Some of these results are doubtful; see the notes after them.", "values": {"sites": {"Sb": {"isomer_shift_mm_per_s": 0.32, "quadrupole_coupling_mm_per_s": 3.45, "Vzz_1e21_V_per_m2": -7.88, "asymmetry": 0, "Vzz_axis": "along c"}}}, "structure": {"cell": {"a": 4.345, "c": 7.572}, "sites": [["Ag", "4i", 0, 0.5, 0.241], ["Sb", "1a", 0, 0, 0], ["Te", "1d", 0.5, 0.5, 0.5]], "relaxed_in": "r²SCAN", "starting_structure": "a calculated one from the Alexandria database"}, "ground_state": {"method": "r²SCAN", "program": "dft", "energy_above_hull_meV_per_atom": 83, "magnetic_order": "none"}, "notes_on_the_results": {"notes": ["At Sb, a coarser mesh of k-points changes the quadrupole coupling by 0.25 mm/s.", "By Löwdin's projections, Sb's valence shell holds 1.74 s and 4.02 p electrons, of which the p orbital along the axis of Vzz holds 1.42 electrons, and the two across it 1.30 each on average. These counts move charge from anions to cations, so they compare only between sites with like neighbours, and to about 0.03 electron. In our tests an imbalance of under 0.2 electron followed the gradient poorly. In a few test crystals an s electron was worth about −19 mm/s of shift, and a p electron +1."]}, "run_times": {"this_property": ["r²SCAN single point with electric field gradients (6 atoms, 2,744 k-points): 7 s on 16 vCPUs (AMD EPYC).", "r²SCAN single point with electric field gradients (6 atoms, 1,280 k-points): 35 s on 4 vCPUs (Intel Xeon).", "r²SCAN single point (6 atoms, 640 k-points): 42 s on 4 vCPUs (Intel Xeon).", "Together these used 7.0 vCPU-minutes."]}}